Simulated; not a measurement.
{"formula": "BaFe4Sb2O12", "space_group": "I4/m", "property": "magnetic ground state among collinear orders", "method": {"name": "r²SCAN+U (U = 2.5 eV on Fe)", "program": "dft", "known_error": "On oxides and halides with a U in our tests, it told rightly whether a magnet has a net moment or is an antiferromagnet in 158 of 184, missed measured ordered moments by 0.3 μB on average, and gave an order to 10 of 11 that really have none. Its competing phases and elements may have used any of our builds. Put on one zero, their energies agreed within 0.13 meV per atom in nine of ten, but about one magnetic run in fifty ended in another state."}, "notes": ["The moments are spins alone, and a site's is that within a sphere whose radius is about 0.4 of its atom's shortest bond.", "The values with spin–orbit coupling rest on a further run, with no atom moved and the spins started along c. All the others leave it out.", "In our tests on oxides, the gap in r²SCAN with a U missed measured ones by 0.5 eV on average, and was about as often too wide as too narrow."], "caution": "Some of these results are doubtful; see the notes after them.", "values": {"magnetic_order": "antiferromagnetic", "kind_of_order_is_decided_in_this_method": true, "net_moment_μB_per_formula_unit": 0.0, "site_moments_μB": {"Fe": [3.95, -3.95]}, "with_spin_orbit": {"sizes_of_spin_moments_μB": {"Fe": 3.95}}, "without_it_on_the_same_k_points": {"sizes_of_spin_moments_μB": {"Fe": 3.95}}, "list_of_orders": [{"order": "spins opposed in all of the Fe–Fe pairs at 3.03 Å, none at 3.13 Å and all at 3.55 Å", "energy_meV_per_magnetic_atom": -60}, {"order": "the ground state's order (spins opposed in all of the Fe–Fe pairs at 3.03 Å, all at 3.13 Å and all at 3.55 Å)", "energy_meV_per_magnetic_atom": -60}, {"order": "spins opposed in none of the Fe–Fe pairs at 3.03 Å, none at 3.13 Å and all at 3.55 Å", "energy_meV_per_magnetic_atom": -57}, {"order": "spins opposed in none of the Fe–Fe pairs at 3.03 Å, all at 3.13 Å and all at 3.55 Å", "energy_meV_per_magnetic_atom": -53}, {"order": "parallel spins", "energy_meV_per_magnetic_atom": 0}]}, "structure": {"cell": {"a": 10.194, "c": 9.174}, "sites": [["Ba", "4e", 0, 0, 0.2219], ["Fe", "16i", 0.1482, 0.3374, 0.1657], ["Sb", "8h", 0.1684, 0.652, 0], ["O", "8h", 0.1535, 0.1965, 0], ["O", "8h", 0.1585, 0.4609, 0], ["O", "16i", 0.0427, 0.67, 0.165], ["O", "16i", 0.1523, 0.2011, 0.3371]], "relaxed_in": "r²SCAN+U (U = 2.5 eV on Fe)", "starting_structure": "a guess, made by putting other elements into another crystal's structure, and relaxing or resizing it with learned potentials"}, "ground_state": {"method": "r²SCAN+U", "program": "dft", "energy_above_hull_meV_per_atom": 11}, "notes_on_the_results": {"notes": ["By their coarse meshes of k-points, the list's energies can be several meV off.", "In a separate calculation of its elastic constants at 0 K, a strain lowered the structure's energy, so it came out mechanically unstable. These values are for it undistorted.", "Spins are opposed in all of the Fe–Fe pairs at 3.04 Å and in all at 3.14 Å. The spins form alternating (001) layers, 1.6 to 3.0 Å apart.", "This is the lowest state found from 29 collinear starts. The list's distances and energies, per Fe, are from rougher runs with fewer k-points, on the structure relaxed from parallel spins. With the two compared states relaxed and with the full k-points, this state lies 63 meV per Fe below parallel spins. The order that is lowest in the list has no final run to set against this one, so the pattern of the opposed spins is in doubt. The list leaves out further states, from −46 up."]}}